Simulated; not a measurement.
{"formula": "BaZnOTe", "space_group": "Cmcm", "property": "orbital make-up of the electronic states", "method": {"name": "r²SCAN+rVV10, with Löwdin's projections of the states", "program": "our DFT code", "known_error": "In our tests on 61 crystals, our DFT code and VASP agreed within 0.05 eV on a centre and 1 point on a share nine times in ten, but another choice of orbitals often changes a share by 10 to 60% of itself, and typically moves a centre by 0.1 eV, or by 0.3 for an early metal's d and 0.7 for a metal's p."}, "notes": ["Our DFT code projects the states on free atoms' orbitals, made orthogonal by Löwdin's method, and our own script averages over energy, so counts and shares are approximate.", "A shell's centre is the mean energy of the middle 80% of its filled states, over all its element's atoms, and its marks are the means around their 10% and 90% points. Its count includes its share of the bonds, so a formally empty shell has one too.", "What a shell has below the lowest energy that is counted, as in the 2s bands of N, O and F, is left out, so its count can be short.", "In our tests against measurement (in arXiv:1505.05245 and arXiv:2007.11150), r²SCAN put the d states of Zn and Cd 1.6 to 3.2 eV too high.", "Energies are from the valence-band top, and states are counted down to −12 eV, or −17 for Ba 5p, Zn 3d and Te 5s. A shell may have gaps between its marks, so its centre is a mean and needn't be a level. Weight in a distant band can pull a mark far out, and the centre too.", "The shares of the highest filled and the lowest empty state are means over any states that are degenerate with them. Those within 0.3 eV can differ, since a flatter band nearby can outweigh that state.", "The rest of the states lies in shells that aren't named, such as most elements' outer s, or in no orbital, as between the atoms. Most metals' empty p shells aren't projected on, so their neighbours' counts and shares take in part of that weight.", "The empty d shell of Ba is projected on for the shares, and not for the counts.", "The d shell of Ba is wide enough to take in part of the neighbours' states, so its weight in the filled states can be too high.", "These states are calculated without spin–orbit coupling, which would split Ba 5p and Te 5p.", "The remaining notes are on the crystal's structure and ground state.", "The gap of an oxide of Zn, Cd, In or tetravalent Sn in r²SCAN+rVV10 is often half the real one.", "With spin–orbit coupling a gap in r²SCAN+rVV10 is usually too narrow, so it needn't be nearer the real one than the gap without."], "structure": {"cell": {"a": 4.241, "b": 13.956, "c": 6.256}, "sites": [["Ba", "4c", 0, 0.409, 0.25], ["Zn", "4c", 0, 0.0881, 0.25], ["O", "4a", 0, 0, 0], ["Te", "4c", 0, 0.6957, 0.25]], "relaxed_in": "r²SCAN+rVV10", "starting_structure": "a calculated one from the Open Quantum Materials Database"}, "values": {"filled_shells": {"Ba 5p": {"electrons_per_atom": 5.9, "centre_eV": -12.98, "lower_mark_eV": -13.3, "upper_mark_eV": -12.4}, "Zn 3d": {"electrons_per_atom": 9.9, "centre_eV": -6.66, "lower_mark_eV": -7.1, "upper_mark_eV": -5.6}, "O 2p": {"electrons_per_atom": 5.4, "centre_eV": -3.05, "lower_mark_eV": -6.1, "upper_mark_eV": -1.7}, "Te 5s": {"electrons_per_atom": 1.9, "centre_eV": -10.72, "lower_mark_eV": -11.7, "upper_mark_eV": -8.4}, "Te 5p": {"electrons_per_atom": 5.1, "centre_eV": -2.05, "lower_mark_eV": -4.3, "upper_mark_eV": -0.8}}, "shares_within_0.3_eV_of_the_valence_band_top_percent": {"Te 5p": 77, "O 2p": 9, "Ba 5d": 8, "Zn 3d": 2, "the rest": 4}, "shares_within_0.3_eV_of_the_conduction_band_bottom_percent": {"Ba 5d": 60, "Te 5p": 4, "Te 5s": 2, "the rest": 34}, "shares_of_the_highest_filled_state_percent": {"Te 5p": 74, "O 2p": 11, "Ba 5d": 9, "Zn 3d": 3, "the rest": 3}, "shares_of_the_lowest_empty_state_percent": {"Ba 5d": 67, "Te 5p": 2, "Zn 3d": 1, "the rest": 31}}, "ground_state": {"method": "r²SCAN+rVV10", "program": "our DFT code", "energy_above_hull_meV_per_atom": 72, "magnetic_order": "none"}, "notes_on_the_results": {"notes": ["The highest energy at which Ba 5p holds most of the states is −12.68 eV, and the next band begins 1.35 eV above that.", "The remaining notes are on the crystal's structure and ground state.", "The crystal's relaxation began in space group Cmc2_1 with 8 atoms in the primitive cell, and ended within 0.03 Å of the higher symmetry of space group Cmcm.", "Another structure of this formula, one from Alexandria in space group P6_3mc, lies 38 meV per atom below the crystal."]}, "run_times": {"this_property": ["Our DFT code, r²SCAN+rVV10 single point with density of states, 2 runs (8 atoms, 144 k-points, 1,764-point k-mesh for the density of states): 19 to 21 s each on 16 vCPUs (AMD EPYC).", "Of these, the runs added for the analysis of the shells (methods run: r²SCAN+rVV10) used 5.6 vCPU-minutes.", "Of these, the runs added for the analysis of the band edges (methods run: r²SCAN+rVV10) used 5.1 vCPU-minutes.", "A calculation may also rest on runs that weren't added for it."]}}